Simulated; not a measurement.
{"molecule": "RuCl3(NH2)", "what": "The cross section and rate for the ionisation of amidotrichlororuthenium by electrons, with its polarisability, in the gas", "formula": "H2Cl3NRu", "ligands": {"NH2": "amido"}, "about": "Each species is calculated as one molecule in vacuum, in its lowest form found. Molecules are chosen to fill series, and some have never been made.", "series": ["The ions of MCl3(NH2), in the gas", "The ions of RuCl3X, in the gas", "The ions of RuClₙ(NH2), in the gas"], "method": {"structure": "The lowest form found of the neutral, a singlet, from starts that the learned potential OrbMol-v2 proposed. It was relaxed in ωB97X-D3(BJ), in PySCF.", "cross_section": "The binary-encounter-Bethe (BEB) model of Kim and Rudd (Phys. Rev. A 50, 3954), a formula with no fitted constant, on the binding and kinetic energies of Hartree–Fock orbitals from PySCF 2.15.1. Those are in def2-TZVP. The level with the largest share (72%) of the orbital that ωB97X-D3(BJ)'s ion lacks is moved to ωB97M-V's vertical ionisation energy, as is any that lies above that, and the others keep Hartree–Fock's energies, which are often too deep. The rates depend strongly on those levels, so they're rougher than the peak. It's the total over all the ions that a collision gives, but leaves out excitation followed by autoionisation. Orbitals of like energies are listed together. Atoms beyond Ne have that basis uncontracted, and SBKJC core potentials, after Huo and Kim (Chem. Phys. Lett. 319, 576). Ionisation from those cores is left out.", "on_G₀W₀'s_levels": "The same sum, on ωB97X-D3(BJ)'s orbitals in that basis, with their binding energies from PySCF's G₀W₀ (density-fitted, by analytic continuation), and with no level moved. Each estimates a band of the photoelectron spectrum, without spin–orbit coupling, though beyond about 20 eV a real band often breaks up into satellites. Levels that DFT puts deeper than 40 eV only keep DFT's energies, and are marked so. A level's make-up is Löwdin's, in the free atoms' orbitals.", "dipole_and_polarisability": "ωB97M-V without its VV10 term, in PySCF, with all electrons in x2c-TZVPPall and diffuse functions. The polarisability is the electronic part alone, from the dipole in small static fields."}, "checks_against_measurements": ["On 1 measured peak cross section of a transition metal's compound, BEB on Hartree–Fock's levels is off by 0.30 Å² (2.0%), but that is too few to judge. BEB on G₀W₀'s levels is off by 9.7%.", "The rates, and the cross sections away from the peak, aren't checked.", "On 23 measured first photoelectron bands of transition metals' compounds (mostly closed shells), G₀W₀ is off by a mean of 0.25 eV (2.6%) and at most 0.7 eV, which passes the limit of 5% that was set beforehand. Their deeper levels aren't checked.", "On 16 measured polarisabilities (of hydrides, halides, three metallocenes and OsO4), ωB97M-V is off by a mean of 0.31 Å³ (3.6%), which passes the limit of 6% that was set beforehand, as do its trends. It had no case like this one, so this counts as unchecked."], "doubts": ["Some of these results are doubtful; see the notes after them."], "vertical_ionisation_energy_eV": {"ωB97M-V": 9.24, "PBE0-D3(BJ)": 8.91, "r²SCAN-D4": 8.56, "B2GP-PLYP-D3(BJ)": 9.01, "CCSD(T)": 8.96}, "Hartree–Fock_orbitals_[binding_eV,kinetic_eV,electrons]": [[11.2, 41.0, 2, "moved to the ionisation energy"], [11.6, 33.8, 2], [12.0, 28.9, 2], [12.3, 29.3, 2], [12.8, 28.9, 2], [13.4, 23.2, 2], [13.6, 27.8, 4], [15.1, 33.4, 2], [15.6, 53.5, 2], [15.7, 37.8, 2], [16.7, 54.3, 2], [18.0, 50.2, 2], [20.7, 38.3, 2], [28.6, 15.9, 2], [29.6, 16.0, 4], [32.4, 52.8, 2], [64.2, 60.3, 6], [91.8, 37.5, 2], [425.7, 601.9, 2]], "BEB_cross_section_Å²": {"10 eV": 0.102, "12 eV": 0.421, "15 eV": 2.05, "20 eV": 5.7, "30 eV": 10.7, "50 eV": 15.0, "70 eV": 15.9, "100 eV": 15.6, "200 eV": 12.5, "500 eV": 7.35, "1000 eV": 4.46}, "its_peak": {"eV": 76, "Å²": 16.0}, "BEB_rate_coefficient_for_Maxwellian_electrons_m³_per_s": {"kT = 2 eV": {"value": 3.3e-16, "with_the_methods'_highest_and_lowest_ionisation_energies": [3.3e-16, 4.3e-16]}, "kT = 3 eV": {"value": 2.9e-15, "with_the_methods'_highest_and_lowest_ionisation_energies": [2.9e-15, 3.3e-15]}, "kT = 5 eV": {"value": 2e-14, "with_the_methods'_highest_and_lowest_ionisation_energies": [2e-14, 2.1e-14]}, "kT = 10 eV": {"value": 1.1e-13, "with_the_methods'_highest_and_lowest_ionisation_energies": [1.1e-13, 1.1e-13]}}, "on_G₀W₀'s_levels": {"G₀W₀_levels_[binding_eV,kinetic_eV,electrons,make-up]": [[9.3, 52.5, 2, "53% Cl 3p, 42% Ru 4d"], [9.8, 47.9, 2, "59% Cl 3p, 39% Ru 4d"], [11.0, 27.0, 2, "94% Cl 3p"], [11.4, 29.8, 4, "80% Cl 3p"], [12.3, 23.6, 2, "92% Cl 3p"], [12.3, 28.4, 2, "73% Cl 3p, 25% N 2p"], [12.7, 39.5, 2, "53% Cl 3p, 42% Ru 4d"], [12.8, 29.3, 2, "77% Cl 3p"], [13.4, 41.0, 2, "55% Ru 4d, 44% Cl 3p"], [13.9, 34.0, 2, "65% Cl 3p, 27% Ru 4d"], [14.2, 41.3, 2, "42% Ru 4d, 34% Cl 3p"], [16.1, 52.1, 2, "55% N 2p, 32% Ru 4d"], [18.6, 37.7, 2, "63% N 2p, 26% H 1s"], [24.1, 16.2, 2, "92% Cl 3s"], [24.9, 16.2, 4, "91% Cl 3s"], [27.9, 53.6, 2, "64% N 2s, 27% H 1s"], [56.0, 60.4, 6, "98% Ru 4p", "DFT's"], [79.5, 37.6, 2, "97% Ru 4s", "DFT's"], [394.3, 601.4, 2, "100% N 1s", "DFT's"]], "BEB_cross_section_Å²": {"10 eV": 0.0995, "12 eV": 0.786, "15 eV": 3.36, "20 eV": 7.81, "30 eV": 13.6, "50 eV": 18.1, "70 eV": 19.0, "100 eV": 18.3, "200 eV": 14.4, "500 eV": 8.43, "1000 eV": 5.09}, "its_peak": {"eV": 71, "Å²": 19.0}, "BEB_rate_coefficient_for_Maxwellian_electrons_m³_per_s": {"kT = 2 eV": 5.2e-16, "kT = 3 eV": 4.3e-15, "kT = 5 eV": 2.8e-14, "kT = 10 eV": 1.4e-13}, "agreement": "Its first level, at 9.27 eV, is within 1% of ωB97M-V's vertical ionisation energy without its spin–orbit shift. Its peak is 19% above that on Hartree–Fock's levels, and its rate at kT = 3 eV is 48% above theirs."}, "in_ωB97M-V": {"dipole_moment_D": 4.4, "mean_polarisability_Å³": 14.3}, "atoms_in_ωB97X-D3(BJ)_Å": "Ru 0.000 0.000 0.000; Cl -1.166 -1.385 -1.226; Cl -0.095 2.179 -0.152; Cl -1.116 -0.246 1.914; N 1.496 -0.667 0.728; H 2.374 -0.780 0.235; H 1.488 -0.958 1.699", "notes_on_the_results": {"doubts": ["In the reference determinant of B2GP-PLYP-D3(BJ), RuCl3(NH2)⁺ at the neutral's structure is a mixture of spins (⟨S²⟩ is 0.99, against 0.75 for a pure doublet), which makes B2GP-PLYP-D3(BJ) less sure."]}, "run_times": ["ωB97X-D3(BJ) relaxations of a neutral species, with its vibrations, and its single points in four functionals and with spin–orbit coupling, and its ions at that structure, its Hartree–Fock orbitals and its dipole in small fields, in PySCF (7 atoms): 1,268 s on 8 vCPUs (AMD EPYC).", "a repeat of a neutral's Hartree–Fock orbitals, in PySCF (7 atoms): 17 s on 16 vCPUs (AMD EPYC).", "ωB97X-D3(BJ) single points of a neutral and its cation, with the neutral's Hartree–Fock orbitals and G0W0 levels, in PySCF (7 atoms): 118 s on 4 vCPUs (Intel Xeon)."]}